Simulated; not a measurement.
{"formula": "Tl4CdI6", "space_group": "P4/mnc", "property": "relaxed structure and ground state", "method": {"name": "PBE", "program": "dft", "in_general": "The crystal is relaxed with density functional theory in a plane-wave PAW code, using PBE, a GGA functional, with spin. DFT starts from a learned potential's guess (PET-MAD or PET-OMat) where that lies near the starting structure, and from the starting structure too where the guess goes far. A few collinear magnetic orders are tried wherever a moment survives, and the relaxation keeps the starting symmetry unless such an order lowers it. All this is at 0 K, for perfectly ordered crystals, without zero-point energy, spin–orbit coupling, a Hubbard U or long-range dispersion forces.", "caveats": ["Spin–orbit coupling, which is left out, may narrow this gap. In our tests on 202 insulators with thallium, pooled over methods from PBE and r²SCAN to hybrids and G₀W₀, it took 0.15 eV off the gap in the median, and up to 1.0."]}, "structure": {"cell": {"a": 9.484, "c": 9.931}, "sites": [["Tl", "8g", 0.1599, 0.6599, 0.25], ["Cd", "2a", 0, 0, 0], ["I", "4e", 0, 0, 0.2912], ["I", "8h", 0.128, 0.3071, 0]], "relaxed_in": "PBE", "starting_structure": "a measured one from the Crystallography Open Database", "before_relaxation": {"space_group": "P4/mnc", "cell": {"a": 9.229, "c": 9.605}, "sites": [["Tl", "8g", 0.1466, 0.6466, 0.25], ["Cd", "2a", 0, 0, 0], ["I", "4e", 0, 0, 0.289], ["I", "8h", 0.1411, 0.3157, 0]]}}, "values": {"volume_Å3_per_atom": 40.6, "density_g_per_cm3": 6.29, "formation_energy_eV_per_atom": -0.645, "band_gap_eV": 2.2, "least_direct_gap_eV": 2.2, "magnetic_order": "none"}, "measured": ["Measured at an unlisted temperature: a = 9.229 Å and c = 9.605 Å (Wang et al., Crystal Growth & Design, 2014; COD 4510234). The relaxed volume is 9.2% larger. In the measured cell, the relaxed fractional coordinates put every atom within 0.18 Å of its measured place."], "notes_on_the_results": {"notes": ["Relaxed Tl₄CdI₆: space group P4/mnc, 22 atoms in the primitive cell, 40.60 Å³ per atom, 6.29 g/cm³", "Neighbours: Tl has 8 I (6 at 3.49 to 3.70 and 2 at 4.18 Å). Cd has 6 I (2 at 2.89 and 4 at 3.16 Å) [CdI₆ octahedron]. I1 has 1 Cd at 2.89 Å and 4 Tl at 3.59 Å. I2 has 1 Cd at 3.16 Å and 6 Tl (2 at 3.49, 2 at 3.70 and 2 at 4.18 Å).", "Formation energy: −0.645 eV per atom, from hcp Tl (space group P6_3/mmc), hcp Cd (space group P6_3/mmc) and solid I₂ (space group Cmce).", "Magnetism: no moments survive from a start with parallel spins.", "Band gap (PBE): 2.20 eV, direct, at Γ. Spin–orbit coupling, which is left out, may narrow this gap. In our tests on 202 insulators with thallium, pooled over methods from PBE and r²SCAN to hybrids and G₀W₀, it took 0.15 eV off the gap in the median, and up to 1.0."]}, "run_times": {"this_calculation": ["PBE single point (22 atoms, 3×3×3 k-mesh, spin-polarised): 48 s on 4 vCPUs (AMD EPYC).", "PBE relaxation, 2 runs (22 atoms): 8 s (54 k-points, 2 steps) and 15 s (3×3×3 k-mesh, 8 steps) on 16 vCPUs (AMD EPYC).", "PBE single point with band energies (22 atoms, 3×3×3 k-mesh, bands at 30 k-points): 13 s on 16 vCPUs (AMD EPYC).", "PBE single point with band energies (22 atoms, 3×3×3 k-mesh, bands at 3 k-points): 15 s on 4 vCPUs (AMD EPYC).", "Together these used 14 vCPU-minutes."]}}